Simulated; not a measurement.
{"formula": "Zr3N4", "space_group": "I-43d", "property": "electric field gradients and quadrupole couplings", "method": {"name": "r²SCAN", "program": "dft", "known_error": "In our tests on 74 crystals, 83 quadrupole couplings of various elements lay typically 10% from the measured ones, and within 25% four times in five, though small ones can be far off."}, "notes": ["The gradients are for atoms at rest. Vzz is the tensor's principal value of largest size. A coupling is the size of eQVzz/h, for the isotope's tabulated quadrupole moment Q (Stone, IAEA, INDC(NDS)-0833, 2021).", "The remaining notes are on the crystal's structure and ground state.", "The measured crystal that matches it was made under high pressure, and may be only metastable at normal pressure.", "A real form can lie above another if it is made at high pressure or temperature. DFT can also misrank two forms, as r²SCAN puts rutile above anatase, and hcp Co above bcc."], "caution": "The crystal's structure or ground state is in some doubt; see the notes after the results.", "values": {"sites": {"Zr": {"Vzz_1e21_V_per_m2": 13.0, "asymmetry": 0.0, "isotope": "91Zr", "quadrupole_coupling_size_MHz": 55.1, "highest_NQR_line_MHz": 16.5}, "N": {"Vzz_1e21_V_per_m2": 0.83, "asymmetry": 0.0, "Vzz_axis": "along ⟨111⟩", "isotope": "14N", "quadrupole_coupling_size_MHz": 0.41, "highest_NQR_line_MHz": 0.307}}}, "structure": {"cell": {"a": 6.777}, "sites": [["Zr", "12a", 0.375, 0, 0.25], ["N", "16c", 0.0645, 0.0645, 0.0645]], "relaxed_in": "r²SCAN", "starting_structure": "a measured one from the Crystallography Open Database"}, "ground_state": {"method": "r²SCAN", "program": "dft", "energy_above_hull_meV_per_atom": 61, "magnetic_order": "none"}, "notes_on_the_results": {"notes": ["By Löwdin's projections, N's p orbital along the axis of Vzz holds 1.40 electrons, and the two across it 1.42 each on average. These counts move charge from anions to cations, so they compare only between sites with like neighbours, and to about 0.03 electron. So small an imbalance says little about the gradient.", "The remaining notes are on the crystal's structure and ground state.", "The crystal lies 61 meV per atom above another structure of this formula, one from the Materials Project in space group Pnma.", "At its size, the gap in r²SCAN is typically 20 to 40% too narrow, by our tests, and can be under half the real one."]}, "run_times": {"this_property": ["r²SCAN single point with electric field gradients (14 atoms, 7×7×7 k-mesh): 5 s on 4 vCPUs (AMD EPYC).", "r²SCAN single point (14 atoms, 7×7×7 k-mesh): 5 s on 4 vCPUs (AMD EPYC).", "Together these used 40 vCPU-seconds."]}}